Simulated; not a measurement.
{"formula": "AgGaSe2", "space_group": "P-4m2", "property": "effective masses", "method": {"name": "r²SCAN+rVV10 without spin–orbit coupling or phonons, as the bare bands' conductivity masses, averaged over each edge's carriers at 300 K", "program": "The DFT code and BoltzTraP2 26.3.1"}, "notes": ["A carrier's mass is the harmonic mean over directions.", "The distance to the next band is the least at one k-point, among the states within 0.1 eV of the edge.", "Spin–orbit coupling splits a degenerate valence top, and can make the holes' density-of-states mass lighter.", "The remaining notes are on the crystal's structure and ground state.", "r²SCAN+rVV10 puts Cu's and Ag's filled d levels too high, so such a compound's gap is typically 0.6 to 1.1 eV too narrow, and can close."], "caution": "Some of these results are doubtful; see the notes after them.", "structure": {"cell": {"a": 3.929, "c": 6.329}, "sites": [["Ag", "1a", 0, 0, 0], ["Ga", "1c", 0.5, 0.5, 0.5], ["Se", "2g", 0, 0.5, 0.2747]], "relaxed_in": "r²SCAN+rVV10", "starting_structure": "a calculated one from the Materials Project"}, "values": {"electron_mass_mₑ": 0.086, "electron_masses_by_direction_mₑ": {"in the ab plane": 0.071, "along c": 0.14}, "electron_density_of_states_mass_mₑ": 0.081, "effective_density_of_conduction_states_at_300_K_per_cm3": 5.8e+17, "conduction_bottom_at": "Γ", "distance_to_the_next_conduction_band_eV": 2.05, "hole_mass_mₑ": 0.71, "hole_masses_by_direction_mₑ": {"in the ab plane": 0.71, "along c": 0.7}, "hole_density_of_states_mass_mₑ": 1.7, "effective_density_of_valence_states_at_300_K_per_cm3": 5.7e+19, "valence_top_at": "Γ", "distance_to_the_next_valence_band_eV": 0.0}, "ground_state": {"method": "r²SCAN+rVV10", "program": "dft", "energy_above_hull_meV_per_atom": 35, "magnetic_order": "none"}, "notes_on_the_results": {"notes": ["Two bands meet at the valence top.", "The gap of these bands, 0.36 eV, is well under HSE06's with spin–orbit coupling, 0.88, so a light band's mass is probably too light.", "The remaining notes are on the crystal's structure and ground state.", "The crystal lies 35 meV per atom above another structure of this formula, a measured one (COD 1509351) in space group I-42d."], "on_the_method": {"known_error": "These bands' gap is far from HSE06's, which our tests don't cover, and a light band's mass can then be off by a factor of two or more."}}, "run_times": {"this_property": ["r²SCAN+rVV10 single point with band energies, 6 runs (4 atoms, 216 k-points): from 9 s (bands at 65 k-points) to 15 s (bands at 232 k-points) on 4 vCPUs (AMD EPYC), summing to 74 s.", "BoltzTraP2, band interpolation and Boltzmann transport (4 atoms, 3 bands, 686 irreducible k-points): 38 s on 4 vCPUs (AMD EPYC).", "Together these used 7.5 vCPU-minutes."]}}